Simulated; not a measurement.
{"formula": "NiAuF6", "space_group": "R-3", "property": "refractive index and optical absorption", "method": {"name": "r²SCAN+U by independent particles, moved to HSE06's gap, without excitons, local fields, phonons or spin–orbit coupling", "program": "dft", "known_error": "We have no test on magnets, and in our tests on 54 other crystals with direct gaps over 1.2 eV, it missed the refractive index measured below the gap by 3% on average."}, "notes": ["The onsets share the error of HSE06's gap. In our tests on 44 magnetic insulators of 3d metals, HSE06 missed the measured gap, mostly an edge of absorption, by 0.7 eV on average, and was usually too wide.", "Coordinates of k are in the reciprocal axes of the conventional cell.", "The remaining notes are on the crystal's structure and ground state.", "r²SCAN+U can choose the wrong magnetic order, or give one to a crystal that really has none."], "caution": "Some of these results are doubtful; see the notes after them.", "structure": {"cell": {"a": 4.987, "c": 13.967}, "sites": [["Ni", "3a", 0, 0, 0], ["Au", "3b", 0, 0, 0.5], ["F", "18f", 0.0029, 0.3497, 0.7488]], "relaxed_in": "r²SCAN+U (U = 2.4 eV on Ni)", "starting_structure": "a calculated one, made by putting other elements into a structure from the Materials Project or the Crystallography Open Database and relaxing it with the learned potential PET-OMat"}, "values": {"refractive_index_at_long_wavelengths": 2.02, "electronic_permittivity": 4.08, "refractive_index_at_589_nm": 2.23, "refractive_index_at_589_nm_by_polarisation": {"across c": 2.19, "along c": 2.32}, "birefringence_at_long_wavelengths": 0.204, "birefringence_at_589_nm": 0.383, "abbe_number": null, "onset_of_direct_absorption_at_1_per_μm_eV": 2.33, "onset_above_band_gap_eV": 0.39, "onset_of_direct_absorption_at_10_per_μm_eV": 2.96, "direct_absorption_at_589_nm_per_μm": 0, "efficiency_of_an_ideal_solar_cell_0.5_μm_thick_by_direct_absorption_percent": 8.8}, "ground_state": {"method": "r²SCAN+U", "program": "dft", "energy_above_hull_meV_per_atom": 48, "magnetic_order": "ferrimagnetic"}, "notes_on_the_results": {"notes": ["Every transition is moved up by 1.27 eV, which makes the least direct gap 2.21 eV, as in HSE06. The band gap in HSE06 is 1.94 eV, and without a phonon or the flip of a spin nothing is absorbed between the two.", "The transition across r²SCAN+U's least direct gap, at the zone-boundary point k = (0, 0.5, 1), is forbidden or nearly so: its Kane energy 2|p|²/m is under 0.01 eV. No transition at that point up to 3.0 eV higher has a mean Kane energy of 1 eV.", "Some polarisation reaches 1 per μm at 2.30 eV, but from 2.61 to 2.89 eV none does, and only at 2.98 eV do they all. By axis, it is first reached at 2.34 eV across c and 2.30 eV along c. In between, the strongest absorption falls back to 0.00 per μm, at 2.78 eV.", "Up to 9 eV, the mean ε₂, smoothed, has 5 peaks, of which the lowest in energy and the most prominent are 0.32 at 2.4 eV, 6.1 at 3.1 eV, 4.5 at 3.8 eV and 4.4 at 7.4 eV.", "The mean index rises by 0.1690 from 656 to 486 nm, for an Abbe number of 7.3, which doesn't count, since the crystal absorbs at or near those wavelengths.", "Sunlight (AM1.5G) offers 16.0 mA/cm² above the band gap of 1.94 eV, of which a film 500 nm thick on a mirror, with no reflection at its front, absorbs 6.0 by direct transitions. With only the radiative loss of a perfect absorber with that gap, a film's efficiency would be 8.8%. That is as uncertain as the absorption near the edge.", "The shift exceeds the gap that it corrects, so the strength of the absorption near the edge is uncertain. Where that absorption is strong, the index is uncertain too, even at long wavelengths. In a magnet one shift for all transitions is crude, and those within an ion's own shell, which colour many such crystals, are missing. Its magnetic order, with its orbitals, has less symmetry than the given structure, and so adds to any difference between polarisations. Domains, or warmth, would average that part out. If p, d or f levels of Au form a band edge, spin–orbit coupling mixes them, which can brighten a weak or forbidden transition, though not one that parity forbids, and can shrink the spread between polarisations.", "The order of its spins splits polarisations that the given structure makes alike, so the spread of the onsets is unsure, and the birefringence may owe something to that order.", "A weaker band lies below the main absorption, and the onset at 1 per μm may be either's.", "The remaining notes are on the crystal's structure and ground state.", "A distortion to a lower symmetry strains the crystal by up to 2.9% and shifts atoms by up to 0.08 Å, which is averaged out in the structure that is given.", "The crystal has moments on Au, which has no U, and in our tests on such compounds the gap in r²SCAN+U was typically a third of HSE06's."]}, "run_times": {"this_property": ["HSE06 single point with band energies (8 atoms, 80 k-points, bands at 5 k-points, spin-polarised): 26 s on 16 vCPUs (AMD EPYC).", "r²SCAN+U single point with independent-particle optics, 2 runs (8 atoms, 432 k-points, spin-polarised): 59 s (1 k-point for the optics, 16 empty bands) and 4.7 min (28 empty bands) on 16 vCPUs (AMD EPYC).", "Together these used 97 vCPU-minutes."]}}